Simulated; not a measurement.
{"formula": "Mg54Ag17", "space_group": "Immm", "property": "Bader charges", "method": {"name": "r²SCAN, with Bader's analysis of the density", "program": "our DFT code", "known_error": "In our tests on over 100 crystals, our DFT code's and VASP's mean charges of an element differed by 0.01 e in the median, and by about 0.3 e at most, in perchlorates, where our DFT code's match a calculation with all the electrons."}, "notes": ["Sites are numbered by element in the order of the structure's list, and are given only where an element's atoms differ by 0.05 e or more.", "A Bader charge is not an oxidation state: in a salt it's usually smaller, and in an alloy it also counts how the atoms share the space.", "Our own script averages the atoms' charges, and gives any maximum of the density on a bond between two like atoms of a non-metal or metalloid to those atoms.", "Electrons between the atoms, as in an electride, count as an atom's unless the density has a maximum there."], "structure": {"cell": {"a": 14.087, "b": 14.11, "c": 14.56}, "sites": [["Mg", "4e", 0.3857, 0, 0], ["Mg", "4g", 0, 0.3843, 0], ["Mg", "4i", 0, 0, 0.3546], ["Mg", "8l", 0, 0.1794, 0.1038], ["Mg", "8l", 0, 0.3173, 0.4018], ["Mg", "8m", 0.111, 0, 0.1691], ["Mg", "8m", 0.398, 0, 0.3362], ["Mg", "8n", 0.175, 0.1085, 0], ["Mg", "8n", 0.3727, 0.3932, 0], ["Mg", "16o", 0.1182, 0.1813, 0.2867], ["Mg", "16o", 0.1885, 0.3099, 0.1086], ["Mg", "16o", 0.1923, 0.3866, 0.3207], ["Ag", "2a", 0, 0, 0], ["Ag", "4f", 0.1898, 0.5, 0], ["Ag", "4j", 0.5, 0, 0.1698], ["Ag", "8l", 0, 0.333, 0.2107], ["Ag", "8m", 0.2015, 0, 0.3337], ["Ag", "8n", 0.3323, 0.2071, 0]], "relaxed_in": "r²SCAN", "starting_structure": "a measured one from the Crystallography Open Database"}, "values": {"mean_charges_e": {"Mg": 1.24, "Ag": -3.94}, "charges_of_unlike_sites_e": {"Mg1": 1.42, "Mg2": 1.34, "Mg3": 1.1, "Mg4": 1.08, "Mg5": 1.42, "Mg6": 1.07, "Mg7": 1.45, "Mg8": 1.12, "Mg9": 1.31, "Mg10": 1.13, "Mg11": 1.29, "Mg12": 1.27, "Ag1": -6.95, "Ag2": -2.51, "Ag3": -2.52, "Ag4": -4.06, "Ag5": -4.36, "Ag6": -4.07}, "mean_basin_volumes_Å3": {"Mg": 10.0, "Ag": 53.3}}, "ground_state": {"method": "r²SCAN", "program": "our DFT code", "energy_above_hull_meV_per_atom": 0, "magnetic_order": "none"}, "run_times": {"this_property": ["Our DFT code, r²SCAN single point with Bader charges (71 atoms, 72 k-points): 2.1 min on 16 vCPUs (AMD EPYC)."]}}